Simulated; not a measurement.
{"formula": "Y3TaO7", "space_group": "Cmcm", "property": "Seebeck coefficient against doping and temperature", "of": {"carriers": "holes"}, "method": {"name": "Boltzmann equation at a constant relaxation time, on HSE06's bands with spin–orbit coupling, as our own script fitted them to its levels and r²SCAN's", "program": "The DFT code and BoltzTraP2 26.3.1"}, "notes": ["BoltzTraP2 interpolated the bands from 125 k-points that symmetry leaves distinct, and misses further points near the edges by about 1 meV.", "Each mass is that of one parabolic band with as many holes and the same conductivity or Seebeck coefficient.", "The values without an axis are for grains of all orientations side by side.", "While one sign of carrier conducts, the coefficient depends on how the relaxation time changes with energy, and not on its length. The second set of values has scattering in proportion to the density of states, which in doped crystals missed measurements by more, nearly always falling short, and sometimes had the wrong sign.", "The highest power factor is sought among the dopings of 10¹⁷ to 10²¹ per cm³ that give the coefficient the carriers' own sign, and leave the Fermi level within 0.5 eV of the gap.", "Doping only moves the Fermi level in the static crystal's bands, which is crude at 10²¹ per cm³. Phonon drag and polarons are left out, and whether the crystal can be so doped or so heated isn't calculated.", "The remaining notes are on the crystal's structure and ground state.", "In a wide-gap oxide of Ti, V, Nb, Ta, Mo or W, the gap in r²SCAN is typically 0 to 15% below the measured edge of absorption, by our tests.", "With spin–orbit coupling a gap in r²SCAN is usually too narrow, so it needn't be nearer the real one than the gap without."], "caution": "Some of these results are doubtful; see the notes after them.", "structure": {"cell": {"a": 7.405, "b": 10.488, "c": 7.466}, "sites": [["Y", "4a", 0, 0, 0], ["Y", "8g", 0.2329, 0.267, 0.25], ["Ta", "4b", 0, 0.5, 0], ["O", "4c", 0, 0.138, 0.25], ["O", "4c", 0, 0.4342, 0.25], ["O", "4c", 0, 0.8709, 0.25], ["O", "16h", 0.1968, 0.3754, 0.532]], "relaxed_in": "r²SCAN", "starting_structure": "a calculated one from the Materials Project"}, "values": {"net_doping_per_cm3": [1e+18, 1e+19, 1e+20, 1e+21], "seebeck_coefficient_microvolt_per_K": {"300 K": [574, 377, 189, 66], "600 K": [674, 476, 282, 121], "900 K": [738, 539, 343, 164]}, "seebeck_coefficient_with_scattering_by_density_of_states_microvolt_per_K": {"300 K": [523, 327, 144, 3], "600 K": [606, 408, 213, 39], "900 K": [661, 462, 266, 81]}, "seebeck_coefficient_by_axis_microvolt_per_K": {"a": {"300 K": [574, 377, 189, 74], "600 K": [679, 481, 288, 128], "900 K": [742, 544, 348, 167]}, "b": {"300 K": [581, 384, 195, 65], "600 K": [680, 482, 288, 124], "900 K": [747, 549, 353, 176]}, "c": {"300 K": [568, 371, 182, 39], "600 K": [652, 454, 259, 88], "900 K": [710, 512, 316, 136]}}, "conductivity_over_relaxation_time_1e18_per_ohm_m_s": {"300 K": [0.017, 0.17, 1.7, 14], "600 K": [0.015, 0.15, 1.5, 12], "900 K": [0.011, 0.11, 1.1, 9.4]}, "conductivity_over_relaxation_time_by_axis_1e18_per_ohm_m_s": {"a": {"300 K": [0.029, 0.29, 2.9, 26], "600 K": [0.026, 0.26, 2.6, 22], "900 K": [0.021, 0.21, 2.0, 17]}, "b": {"300 K": [0.01, 0.1, 1.0, 9.7], "600 K": [0.0096, 0.096, 0.95, 8.0], "900 K": [0.0076, 0.076, 0.75, 6.4]}, "c": {"300 K": [0.011, 0.11, 1.1, 7.5], "600 K": [0.0087, 0.087, 0.84, 5.8], "900 K": [0.0059, 0.059, 0.57, 4.3]}}, "fermi_level_below_the_valence_band_top_eV": {"300 K": [-0.11, -0.05, 0.02, 0.17], "600 K": [-0.28, -0.16, -0.03, 0.14], "900 K": [-0.48, -0.3, -0.12, 0.09]}, "conductivity_mass_in_electron_masses": {"300 K": [1.7, 1.7, 1.7, 1.9], "600 K": [1.9, 1.9, 1.9, 2.3], "900 K": [2.5, 2.5, 2.5, 3.0]}, "seebeck_mass_in_electron_masses": {"300 K": [1.9, 1.9, 1.9, 2.3], "600 K": [2.0, 2.0, 2.0, 2.3], "900 K": [2.2, 2.2, 2.2, 2.3]}, "highest_power_factor_over_relaxation_time_1e10_W_per_m_K2_s": {"300 K": 6.4, "600 K": 18, "900 K": 25}, "doping_at_that_power_factor_per_cm3": {"300 K": 2e+20, "600 K": 7e+20, "900 K": 9e+20}, "seebeck_coefficient_at_that_power_factor_microvolt_per_K": {"300 K": 127, "600 K": 140, "900 K": 169}, "gap_of_these_bands_eV": 5.07}, "ground_state": {"method": "r²SCAN", "program": "dft", "energy_above_hull_meV_per_atom": 0, "magnetic_order": "none"}, "notes_on_the_results": {"notes": ["The bands are r²SCAN's, corrected by a fit to HSE06's own levels at 38 k-points. Near the edges the fit misses a point that is left out of it by about 3 meV, on average.", "The bands have a gap of 5.07 eV, against a gap of 3.96 eV in r²SCAN with spin–orbit coupling.", "Within 0.3 eV of their top, the valence bands have maxima at the zone-boundary point k = (0, 1, 0) (one valley), at the zone-boundary point k = (0, 1, 0) (one valley, 0.16 eV lower) and at a point near k = (0.37, 0, 0) (2 valleys, 0.28 eV lower). Here k is in the reciprocal axes of the conventional cell. Valleys with a barrier of under 15 meV between them count as one."], "on_the_method": {"known_error": "In our only tests with gaps over 1 eV in r²SCAN, on three oxides and TiCoSb, whose gaps reach 2.2 eV, it fell short of all 14 measured coefficients, typically by a third."}}, "run_times": {"this_property": ["r²SCAN+SOC single point with band energies, 5 runs (22 atoms, 36 k-points): from 10 s (bands at 4 k-points) to 36 s (bands at 65 k-points) on 16 vCPUs (AMD EPYC), summing to 2.0 min.", "Gaussian-process model of a hybrid's correction to the bands, 3 runs: 1 to 2 s each on 4 vCPUs (AMD EPYC), summing to 5 s.", "HSE06+SOC single point with band energies, 5 runs (22 atoms, 3×3×3 k-mesh, bands at 6 k-points, light settings): 82 s to 1.7 min each on 32 vCPUs (AMD EPYC), summing to 7.7 min.", "BoltzTraP2, band interpolation and Boltzmann transport (22 atoms, 18 bands, 125 irreducible k-points): 6 s on 4 vCPUs (AMD EPYC).", "BoltzTraP2, band interpolation and search for valleys (22 atoms, 18 bands, 125 irreducible k-points): 3 s on 4 vCPUs (AMD EPYC).", "Together these used 4.7 vCPU-hours."]}}